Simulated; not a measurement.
{"formula": "TiTa2W", "space_group": "Fm-3m", "property": "magnetic ground state among collinear orders", "method": {"name": "r²SCAN", "program": "dft", "known_error": "On metals with no moment on V to Ni or in an f shell in our tests, it told rightly whether a magnet has a net moment or is an antiferromagnet in 4 of 7, gave moments to 7 of 18 that have no magnetic order, and made weak magnets' moments several times too large. Its competing phases and elements may have used any of our builds. Put on one zero, their energies agreed within 0.13 meV per atom in nine of ten, but about one magnetic run in fifty ended in another state."}, "notes": ["The moments are spins alone, and a site's is that within a sphere whose radius is about 0.4 of its atom's shortest bond.", "The values with spin–orbit coupling rest on a further run, with no atom moved and the spins started along c. All the others leave it out.", "r²SCAN can give a metal moments that are too large, or that the real one lacks, and can choose the wrong order."], "caution": "Some of these results are doubtful; see the notes after them.", "structure": {"cell": {"a": 6.493}, "sites": [["Ti", "4a", 0, 0, 0], ["Ta", "8c", 0.25, 0.25, 0.25], ["W", "4b", 0.5, 0.5, 0.5]], "relaxed_in": "r²SCAN", "starting_structure": "a calculated one from the Alexandria database"}, "values": {"magnetic_order": "antiferromagnetic", "kind_of_order_is_decided_in_this_method": false, "net_moment_μB_per_formula_unit": 0.0, "site_moments_μB": {"Ti": [0.68, -0.68], "Ta": [0.07, -0.07]}, "with_spin_orbit": {"sizes_of_spin_moments_μB": {"Ti": 0.7}}, "without_it_on_the_same_k_points": {"sizes_of_spin_moments_μB": {"Ti": 0.69}}, "list_of_orders": [{"order": "the ground state's order (spins opposed in half of the Ti–Ti pairs at 4.59 Å)", "energy_meV_per_magnetic_atom": -1.8}, {"order": "parallel spins", "energy_meV_per_magnetic_atom": 0}, {"order": "spins opposed in 7/12 of the Ti–Ti pairs at 4.59 Å (0.5 μB on Ti)", "energy_meV_per_magnetic_atom": 19.5}, {"order": "spins opposed in 2/3 of the Ti–Ti pairs at 4.59 Å (0.2 μB on Ti)", "energy_meV_per_magnetic_atom": 25}]}, "ground_state": {"method": "r²SCAN", "program": "dft", "energy_above_hull_meV_per_atom": 41}, "notes_on_the_results": {"notes": ["By their coarse meshes of k-points, the list's energies can be several meV off.", "The magnetic order is undecided, since the lowest states are too close to rank with confidence. One of them has a net moment of 1.3 μB per formula unit, and the values are for another. Spins are opposed in half of the Ti–Ti pairs at 4.59 Å and in all at 6.49 Å. The spins form alternating (111) layers, 3.7 Å apart.", "This is the lowest state found from six collinear starts. The list's distances and energies, per Ti, are from rougher runs with fewer k-points, on the structure relaxed from parallel spins. With the two compared states relaxed and with the full k-points, this state lies 1.4 meV per Ti below parallel spins. The list leaves out the state without moments, which lies at +25.", "In its magnetic order, a distortion strains the crystal by up to 0.8%, which is averaged out in the structure that is given."]}}